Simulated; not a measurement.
{"formula": "K2CaCdBi2", "space_group": "Ibam", "property": "band gap", "method": {"name": "HSE06, without phonons or spin–orbit coupling, but for the values that name the coupling", "program": "dft", "known_error": "In our tests on 56 compounds of Tl, Pb or Bi, HSE06 without spin–orbit coupling missed the measured gap by 0.5 eV on average, and was usually too wide."}, "notes": ["The change that spin–orbit coupling makes to the gap is from HSE06 made self-consistent with it.", "The gap with the coupling is the one to compare with measurement.", "In our tests on 16 gaps under 4 eV, HSE06 with the coupling was 0.2 eV narrower than measured on average, and it can be 1 eV narrower in an ionic crystal.", "The remaining notes are on the crystal's structure and ground state.", "The ground state's two gaps alone don't show whether spin–orbit coupling has inverted the bands."], "caution": "Some of these results are doubtful; see the notes after them.", "values": {"band_gap_eV": 0.97, "gap_type": "direct", "valence_top_at": "Γ", "conduction_bottom_at": "Γ", "least_direct_gap_eV": 0.97, "band_gap_with_spin_orbit_eV": 0.53, "least_direct_gap_with_spin_orbit_eV": 0.53}, "structure": {"cell": {"a": 7.149, "b": 16.673, "c": 7.306}, "sites": [["K", "8j", 0.2309, 0.3244, 0], ["Ca", "4a", 0, 0, 0.25], ["Cd", "4b", 0.5, 0, 0.25], ["Bi", "8j", 0.238, 0.6066, 0]], "relaxed_in": "r²SCAN+rVV10", "starting_structure": "a calculated one from the Alexandria database"}, "ground_state": {"method": "r²SCAN+rVV10", "program": "dft", "energy_above_hull_meV_per_atom": 2, "band_gap_eV": 0.88, "band_gap_with_spin_orbit_eV": 0.51, "magnetic_order": "none"}, "notes_on_the_results": {"notes": ["In so narrow a gap the coupling may have inverted the bands, which this calculation doesn't check."]}, "run_times": {"this_property": ["HSE06 single point with band energies, 3 runs (12 atoms): from 11 s (9 k-points, bands at 6 k-points) to 18 s (32 k-points, bands at 4 k-points) on 16 vCPUs (AMD EPYC), summing to 45 s.", "HSE06+SOC single point (12 atoms, 3×3×3 k-mesh): 73 s on 16 vCPUs (AMD EPYC).", "Together these used 31 vCPU-minutes."]}}